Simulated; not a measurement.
{"material": "amorphous SiO₂/largely crystalline HfO₂ with an oxide layer of 75% W and 25% Sr", "family": "dipole layers between amorphous silica and largely crystalline hafnia", "design": {"dopant": "W", "codopant": "Sr", "share": 25}, "added_cations_1e14_per_cm2": {"Sr": 1.81, "W": 5.44}, "method": "Learned potentials made this structure. NEP89 quenched the two films, and PET-MAD relaxed them, and then, with every mass set to 25 u, melted the middle of the stack at 5000 K, held it at 3200 K for 4.5 ps, cooled it to 1400 K in 9 ps and then to 100 K, and relaxed it. r²SCAN at 500 eV (PAW, Γ point, dipole correction) then relaxed it for up to 12 steps, towards 0.12 eV/Å. Atoms tagged 0 stayed where the potentials put them, and those tagged 2 moved as one body. The undoped stacks' and crystalline oxides' values were calculated beforehand in the DFT code, with the same PAW files. A threshold shift is the vacuum step of a blank, which is the same stack with a layer of HfO₂, less this stack's.", "check_against_measurements": "This method missed its check: for six elements, differences between mean shifts were 0.32 V off, where 0.25 was allowed and predicting no change gives 0.44. That supports a large change's direction, and not its size. The other quantities are unchecked. Measured with Sr alone, in other stacks: the most negative of five caps of unknown dose (Kirsch et al., Applied Physics Letters, 2008), whose shifts were 0.25 to 0.6 V in size (Sivasubramani et al., VLSI Symposium 2007). No measured shift was compared for W.", "limits": "There is no silicon channel, gate metal or fixed charge, and the layer was put at the interface by hand. The potentials have no explicit long-range electrostatics. PET-MAD's energies favour large dipoles more than r²SCAN's do, so it probably exaggerates differences between layers. The slab's free faces can set its gap. The melt's height is fixed by an assumed volume for each oxide, which the added thickness mostly repeats.", "note": "This is one small glass. Its step scatters from glass to glass by 0.6 to 1.2 V, depending on the layer, so only the mean of many is a prediction. A state's shares are as the DFT code divides it among the atoms, and another division would give other shares.", "zero_of_the_shifts": "The blank only adds HfO₂ to HfO₂, which should shift nothing, yet its vacuum step lies 0.26 ± 0.05 V from that of the stack with no layer, for an unknown cause. So the zero of these shifts is unsure by about that much, and those from the blank were mostly more negative than the measured ones.", "threshold_shift_of_all_cells_V": {"mean": -0.501, "standard_error": 0.077, "cells": 128, "mean_from_the_stack_with_no_layer": -0.236}, "r2SCAN": {"vacuum_step_hafnia_less_silica_eV": -1.773, "slab_gap_eV": 1.826, "highest_filled_state_shares": {"Si": 0.05, "O": 0.95, "Hf": 0.0, "W": 0.0, "Sr": 0.01}, "lowest_empty_state_shares": {"Si": 0.02, "O": 0.41, "Hf": 0.01, "W": 0.56, "Sr": 0.0}, "threshold_shift_V": -0.005, "largest_force_left_eV_per_angstrom": 0.1, "dopants": {"Sr": {"effective_coordination_number": 4.77, "oxygen_bond_angstrom": 2.476, "share_of_its_oxygens_on_Si": 0.27, "share_of_its_oxygens_on_Hf": 0.36}, "W": {"effective_coordination_number": 4.28, "oxygen_bond_angstrom": 1.81, "share_of_its_oxygens_on_Si": 0.28, "share_of_its_oxygens_on_Hf": 0.4}}, "Si_O_Si_bridges": 43, "oxygens_on_one_Si": 10, "O_O_bonds": 0}, "structure_from_the_learned_potentials": {"cell_angstrom": [10.5, 10.5, 30.0], "elements": "Si O O Si O O O O O O O O O O Si O O O O Si O Si O Si O O O Si O O Si O Si Si O O O O O Si O O Si Si Si Si Si O O O O O O Si Si O O O Si Si Si Si O O O O O O Si Si O O O O O Hf O O Hf Hf O O O Hf Hf O Hf O Hf O O Hf O O O O O O O O O O Hf Hf O Hf O Hf Hf Hf O O Hf O O O O O O O O Hf O O O O O O Hf O O Hf O Hf Hf O Hf O Hf Hf Hf O O O W O W O O W O O O O O O O Sr O O O O O O O W W Sr O O O W", "tags": "0110000011001011011111110101001001100110111010111110011011000011000001101222211212122212221112222212212111211111211122111211212112221111222121221111111111111111111111111111", "positions_angstrom": [[5.218, 5.362, 7.821], [1.498, 6.444, 11.702], [8.432, 3.848, 9.26], [4.324, 3.213, 5.932], [1.137, 1.319, 5.748], [6.629, 0.207, 5.951], [0.399, 10.289, 7.902], [4.559, 6.758, 7.262], [3.508, 3.255, 9.696], [4.838, 8.052, 12.398], [2.836, 3.386, 5.291], [2.194, 7.564, 6.478], [0.695, 8.352, 9.95], [7.838, 1.337, 8.068], [2.033, 2.659, 9.247], [9.992, 5.955, 10.064], [4.456, 1.588, 6.061], [8.781, 9.042, 9.218], [9.42, 4.722, 19.12], [9.303, 0.94, 11.806], [5.296, 5.194, 9.424], [4.841, 9.426, 9.026], [4.863, 9.878, 10.559], [9.025, 3.22, 14.006], [0.028, 6.51, 5.33], [8.623, 10.166, 12.548], [10.154, 7.907, 7.483], [0.287, 7.112, 10.987], [5.563, 3.87, 5.056], [4.366, 4.037, 7.355], [1.894, 0.604, 11.29], [4.326, 9.26, 6.11], [7.028, 4.199, 5.758], [8.99, 5.362, 8.91], [9.72, 7.77, 12.108], [3.38, 8.829, 8.474], [7.637, 2.713, 5.966], [7.132, 8.031, 10.974], [7.345, 3.523, 13.701], [1.472, 2.885, 6.027], [0.481, 0.333, 16.915], [7.823, 6.512, 8.926], [7.525, 8.018, 9.402], [0.607, 7.782, 6.16], [4.983, 3.709, 10.06], [0.201, 0.11, 6.281], [8.847, 8.665, 13.108], [6.106, 8.435, 8.73], [0.291, 0.475, 11.41], [9.443, 2.111, 12.915], [4.524, 0.062, 13.085], [1.792, 2.91, 7.618], [9.182, 0.542, 5.97], [6.384, 7.554, 12.286], [7.752, 2.36, 9.361], [9.522, 5.233, 7.379], [6.172, 2.664, 9.702], [2.27, 1.073, 9.786], [10.381, 8.952, 8.715], [7.81, 1.194, 6.466], [5.103, 0.162, 6.503], [3.623, 8.076, 7.049], [0.893, 3.269, 10.135], [8.407, 1.511, 10.592], [5.194, 0.178, 8.11], [0.514, 9.245, 5.446], [6.644, 5.122, 7.053], [0.252, 3.848, 5.554], [9.777, 5.136, 5.792], [4.149, 9.463, 11.936], [2.563, 9.645, 11.691], [8.309, 4.967, 5.07], [0.168, 1.891, 20.861], [5.473, 8.494, 23.119], [5.474, 5.775, 22.934], [1.976, 7.03, 24.516], [1.975, 5.776, 22.934], [3.339, 5.293, 16.827], [9.077, 5.737, 20.753], [5.471, 1.774, 24.508], [5.805, 7.495, 19.628], [3.721, 0.481, 24.873], [3.824, 9.888, 21.217], [7.222, 9.612, 23.405], [0.223, 4.367, 23.422], [1.97, 3.249, 23.126], [3.874, 8.683, 19.518], [7.22, 2.921, 24.942], [8.97, 1.774, 24.51], [8.973, 3.252, 23.129], [7.294, 1.843, 21.043], [3.811, 3.307, 19.38], [3.186, 0.099, 17.461], [7.222, 8.176, 24.938], [1.966, 0.526, 22.921], [8.977, 5.78, 22.941], [8.97, 0.527, 22.922], [1.975, 8.496, 23.118], [7.131, 9.779, 21.184], [0.22, 2.921, 24.944], [5.471, 0.523, 22.92], [3.931, 7.881, 17.555], [3.723, 4.364, 23.415], [1.963, 0.59, 20.799], [0.266, 4.532, 21.289], [5.358, 5.858, 20.791], [3.724, 8.178, 24.937], [1.943, 5.83, 20.789], [0.288, 3.318, 19.358], [4.937, 1.026, 17.475], [5.095, 4.831, 19.128], [1.58, 6.878, 18.781], [5.474, 7.028, 24.517], [8.428, 6.329, 16.124], [3.731, 4.613, 21.303], [5.48, 2.072, 19.127], [7.22, 0.48, 24.877], [3.726, 5.733, 24.889], [5.448, 10.05, 19.059], [7.415, 8.595, 17.186], [9.408, 8.726, 14.683], [3.724, 9.612, 23.401], [7.203, 5.075, 21.225], [9.08, 2.092, 18.679], [7.224, 5.733, 24.895], [3.554, 7.119, 20.725], [8.974, 8.499, 23.127], [0.182, 9.852, 21.279], [8.952, 0.831, 20.835], [5.473, 3.248, 23.123], [0.231, 5.733, 24.898], [1.97, 1.774, 24.509], [9.036, 9.965, 19.308], [5.551, 0.897, 20.815], [7.278, 8.876, 19.354], [8.608, 7.448, 19.774], [0.225, 9.614, 23.403], [0.218, 0.479, 24.878], [8.976, 7.031, 24.523], [0.084, 8.517, 19.624], [7.222, 4.366, 23.42], [1.946, 9.422, 19.522], [3.721, 2.922, 24.938], [0.228, 8.177, 24.937], [3.749, 1.47, 14.059], [7.346, 8.072, 13.478], [1.779, 1.441, 17.11], [8.981, 2.436, 15.476], [1.851, 1.666, 19.061], [8.879, 7.981, 16.309], [10.125, 8.149, 17.535], [5.002, 3.939, 11.688], [4.445, 3.097, 13.888], [5.358, 5.359, 14.665], [0.808, 2.988, 17.287], [1.607, 7.24, 15.783], [7.141, 3.679, 17.182], [1.158, 4.236, 12.225], [2.504, 1.599, 12.499], [9.885, 4.493, 13.88], [7.081, 0.924, 17.038], [2.032, 4.358, 19.382], [2.315, 1.558, 15.181], [3.684, 2.602, 17.438], [0.304, 7.072, 20.985], [5.856, 4.446, 13.279], [8.176, 2.302, 17.126], [5.894, 5.886, 17.109], [6.469, 5.91, 12.356], [3.671, 1.888, 20.898], [4.855, 0.966, 15.39], [2.509, 6.782, 17.17]]}, "structure_after_r2SCAN": {"cell_angstrom": [10.5, 10.5, 30.0], "elements": "Si O O Si O O O O O O O O O O Si O O O O Si O Si O Si O O O Si O O Si O Si Si O O O O O Si O O Si Si Si Si Si O O O O O O Si Si O O O Si Si Si Si O O O O O O Si Si O O O O O Hf O O Hf Hf O O O Hf Hf O Hf O Hf O O Hf O O O O O O O O O O Hf Hf O Hf O Hf Hf Hf O O Hf O O O O O O O O Hf O O O O O O Hf O O Hf O Hf Hf O Hf O Hf Hf Hf O O O W O W O O W O O O O O O O Sr O O O O O O O W W Sr O O O W", "tags": "0110000011001011011111110101001001100110111010111110011011000011000001101222211212122212221112222212212111211111211122111211212112221111222121221111111111111111111111111111", "positions_angstrom": [[5.218, 5.362, 7.821], [1.522, 6.461, 11.678], [8.416, 3.853, 9.248], [4.324, 3.213, 5.932], [1.137, 1.319, 5.748], [6.629, 0.207, 5.951], [0.399, 10.289, 7.902], [4.559, 6.758, 7.262], [3.488, 3.235, 9.67], [4.796, 7.994, 12.35], [2.836, 3.386, 5.291], [2.194, 7.564, 6.478], [0.696, 8.344, 9.94], [7.838, 1.337, 8.068], [2.013, 2.635, 9.236], [10.013, 5.937, 10.039], [4.456, 1.588, 6.061], [8.784, 9.048, 9.212], [9.388, 4.716, 18.921], [9.286, 0.926, 11.781], [5.278, 5.192, 9.423], [4.854, 9.41, 8.998], [4.871, 9.841, 10.531], [9.03, 3.254, 13.928], [0.028, 6.51, 5.33], [8.574, 10.13, 12.448], [10.154, 7.907, 7.483], [0.292, 7.094, 10.964], [5.563, 3.87, 5.056], [4.366, 4.037, 7.355], [1.879, 0.58, 11.249], [4.326, 9.26, 6.11], [7.028, 4.199, 5.758], [8.99, 5.356, 8.905], [9.695, 7.734, 12.062], [3.38, 8.829, 8.474], [7.637, 2.713, 5.966], [7.104, 8.041, 10.936], [7.374, 3.591, 13.619], [1.472, 2.885, 6.027], [0.496, 0.229, 16.881], [7.831, 6.511, 8.928], [7.528, 8.023, 9.373], [0.607, 7.782, 6.16], [4.955, 3.702, 10.03], [0.201, 0.11, 6.281], [8.802, 8.642, 13.025], [6.122, 8.435, 8.676], [0.278, 0.46, 11.392], [9.404, 2.042, 12.94], [4.541, 0.025, 12.994], [1.792, 2.91, 7.618], [9.182, 0.542, 5.97], [6.349, 7.516, 12.223], [7.741, 2.367, 9.351], [9.522, 5.233, 7.379], [6.161, 2.669, 9.704], [2.259, 1.045, 9.748], [10.381, 8.952, 8.715], [7.81, 1.194, 6.466], [5.103, 0.162, 6.503], [3.623, 8.076, 7.049], [0.881, 3.223, 10.148], [8.4, 1.533, 10.584], [5.194, 0.178, 8.11], [0.514, 9.245, 5.446], [6.644, 5.122, 7.053], [0.252, 3.848, 5.554], [9.777, 5.136, 5.792], [4.127, 9.413, 11.88], [2.544, 9.617, 11.647], [8.309, 4.967, 5.07], [0.119, 1.832, 20.696], [5.398, 8.438, 22.944], [5.399, 5.719, 22.76], [1.901, 6.974, 24.341], [1.9, 5.72, 22.76], [3.136, 5.303, 16.551], [8.994, 5.691, 20.572], [5.396, 1.718, 24.333], [5.726, 7.452, 19.455], [3.646, 0.425, 24.698], [3.764, 9.826, 21.04], [7.147, 9.556, 23.23], [0.148, 4.311, 23.247], [1.895, 3.193, 22.951], [3.789, 8.66, 19.329], [7.144, 2.865, 24.767], [8.895, 1.718, 24.336], [8.898, 3.196, 22.954], [7.23, 1.788, 20.898], [3.698, 3.239, 19.25], [3.155, 0.064, 17.427], [7.147, 8.12, 24.763], [1.891, 0.47, 22.746], [8.902, 5.724, 22.766], [8.894, 0.471, 22.747], [1.9, 8.44, 22.943], [7.07, 9.728, 21.022], [0.146, 2.865, 24.769], [5.396, 0.467, 22.746], [3.874, 7.827, 17.373], [3.648, 4.308, 23.24], [1.892, 0.562, 20.641], [0.194, 4.48, 21.112], [5.269, 5.809, 20.598], [3.649, 8.122, 24.762], [1.87, 5.811, 20.614], [0.237, 3.294, 19.212], [4.901, 0.999, 17.358], [4.949, 4.809, 18.943], [1.501, 6.903, 18.611], [5.399, 6.972, 24.342], [8.278, 6.282, 15.929], [3.646, 4.563, 21.132], [5.397, 2.06, 19.02], [7.144, 0.424, 24.702], [3.651, 5.677, 24.714], [5.4, 10.018, 18.907], [7.291, 8.571, 17.019], [9.357, 8.732, 14.594], [3.649, 9.556, 23.226], [7.122, 5.03, 21.03], [8.993, 2.079, 18.601], [7.149, 5.677, 24.72], [3.474, 7.082, 20.532], [8.899, 8.443, 22.952], [0.084, 9.802, 21.109], [8.888, 0.78, 20.659], [5.398, 3.192, 22.948], [0.156, 5.678, 24.723], [1.894, 1.718, 24.334], [8.951, 9.923, 19.115], [5.485, 0.855, 20.672], [7.201, 8.837, 19.193], [8.515, 7.408, 19.646], [0.15, 9.558, 23.228], [0.143, 0.423, 24.703], [8.901, 6.975, 24.348], [0.002, 8.472, 19.454], [7.148, 4.31, 23.245], [1.854, 9.407, 19.378], [3.646, 2.866, 24.763], [0.153, 8.121, 24.762], [3.748, 1.391, 13.988], [7.307, 8.037, 13.42], [1.758, 1.387, 16.985], [8.952, 2.559, 15.442], [1.888, 1.724, 18.953], [8.748, 7.925, 16.158], [9.983, 8.024, 17.399], [4.896, 3.938, 11.664], [4.565, 2.973, 13.886], [5.251, 5.376, 14.528], [0.735, 2.899, 17.159], [1.535, 7.422, 15.61], [7.048, 3.748, 17.143], [1.279, 4.238, 12.207], [2.516, 1.568, 12.448], [9.943, 4.486, 13.756], [7.026, 0.997, 16.891], [1.955, 4.376, 19.19], [2.279, 1.486, 15.093], [3.653, 2.568, 17.264], [0.223, 7.026, 20.814], [5.825, 4.426, 13.204], [8.098, 2.387, 17.054], [5.723, 5.901, 16.95], [6.446, 5.878, 12.257], [3.605, 1.841, 20.81], [4.788, 0.76, 15.315], [2.391, 6.817, 16.97]]}, "run_times": ["melt and quench of 2 cells with the learned potential PET-MAD, 64 runs (172 atoms): 2,326 to 5,954 s each on 4 vCPUs (AMD EPYC, Intel Xeon).", "r²SCAN relaxation, 128 runs (172 atoms): 147 to 1,812 s each on 16 vCPUs (AMD EPYC, Intel Xeon).", "HSE06 single point, 4 runs (172 atoms): 486 to 867 s each on 16 vCPUs (AMD EPYC, Intel Xeon)."]}